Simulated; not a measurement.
{"formula": "Zr3Mn2In3", "space_group": "P-62m", "property": "magnetocrystalline anisotropy and orbital moments", "method": {"name": "r²SCAN with spin–orbit coupling, in the projected form, by second variation, summed by tetrahedra, without the spins' canting", "program": "dft", "known_error": "On 20 ferromagnetic metals in our tests, given their measured structures and orders, it had the measured easy direction for 16 and the anisotropy constant within a factor of two for 10, but another order can reverse its sign. r²SCAN has no unique form for spins that can tilt. On 60 random magnets with small cells, in the DFT code but with smearing, older PAW data and coarser k-meshes, the spin–orbit part in its multicollinear form, which we trust less, differed from the projected form's by a median of 21%, and had the other sign for 6."}, "notes": ["The anisotropy field is 2K/M, the magnetic hardness is √(K/μ₀M²), and the bound on the energy product is for a coercivity as large as that field.", "The anisotropy is for 0 K, and includes the dipolar energy. We haven't tested the orbital moments against measurements.", "The remaining notes are on the crystal's structure and ground state.", "r²SCAN can give a metal moments that are too large, or that the real one lacks, and can choose the wrong order."], "structure": {"cell": {"a": 7.404, "c": 3.429}, "sites": [["Zr", "3f", 0.417, 0, 0], ["Mn", "2d", "1/3", "2/3", 0.5], ["In", "3g", 0.7621, 0, 0.5]], "relaxed_in": "r²SCAN", "starting_structure": "a calculated one from the Alexandria database"}, "values": {"anisotropy_constant_MJ_per_m3": 0.2, "anisotropy_energy_meV_per_magnetic_atom": 0.1, "easy_axis": "c", "direction_is_clear_of_the_k_point_error": true, "anisotropy_field_T": 1.7, "magnetic_hardness_parameter": 1.64, "bound_on_the_energy_product_kJ_per_m3": 19, "spin_magnetisation_T": 0.31, "orbital_moments_μB": {"spins along c": {"Zr": -0.023, "Mn": 0.004}, "spins along a": {"Zr": -0.022, "Mn": 0.003}}}, "ground_state": {"method": "r²SCAN", "program": "dft", "energy_above_hull_meV_per_atom": 48, "magnetic_order": "ferromagnetic"}, "notes_on_the_results": {"notes": ["Spin–orbit coupling is added to the collinear state by second variation. In r²SCAN the spin moments within atomic spheres are Zr −0.49, Mn 3.33 μB. The magnetic atoms are taken to be those of Mn.", "The easy axis is c. Spins at right angles to it, along a, cost 0.103 meV per magnetic atom more, so K = 0.203 MJ/m³, to within about 0.022 from the k-points and how they are summed.", "In meV per magnetic atom, the energy along a less that along c is made of +0.090 from spin–orbit coupling in second variation with smearing, −0.010 from removing the smearing and +0.023 from the dipolar fields between the atoms (without a sample's shape). Half the change in each element's spin–orbit energy is Zr +0.070, Mn +0.012, In +0.010. That splits what two elements cause together equally between them, and would add up to the first part if second order were exact.", "Orbital moments are means over a site's atoms, projected on orthogonalised (Löwdin) atomic orbitals, in second variation, and positive where parallel to the atom's spin.", "The dipolar part is summed over the spin density of the run without spin–orbit coupling. It leaves out each atom's field on itself, taking an atom to be all the points that lie nearest to it. With touching spheres as the atoms, it would be +0.020 meV per magnetic atom, in place of +0.023.", "In its projected form, r²SCAN sees the spin density only along the direction that is being tested, so a tilt of the spins away from that direction has no exchange field. Symmetry lets the spins cant when they lie along some of these directions. The projected form leaves out the energy of that canting, which can exceed the whole anisotropy, and reverse its sign.", "The finest k-mesh has 2,200 points. The directions' energies are summed on it by tetrahedra, which have no smearing but converge more slowly with the k-mesh. The density, the spin and orbital moments and the elements' shares have a Gaussian smearing of 0.1 eV. The PAW data and the cutoff, of 528 eV, are the defaults of the DFT code."]}, "run_times": {"this_property": ["r²SCAN single point (8 atoms, 275 k-points, spin-polarised): 22 s on 4 vCPUs (Intel Xeon).", "NumPy and SciPy, dipolar sum over the spin density: 4 s on 4 vCPUs (Intel Xeon).", "r²SCAN single point with force-theorem magnetic anisotropy, continued from the converged state (8 atoms, 275 k-points, 2,200-point k-mesh for the non-self-consistent bands, spin-polarised): 2.6 min on 4 vCPUs (Intel Xeon).", "Together these used 12 vCPU-minutes."]}}